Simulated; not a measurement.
{"formula": "SnB4O7", "space_group": "Pmn2_1", "property": "point defect", "of": {"defect": "O vacancy", "site": ["O", "4b", 0.1382, 0.7273, 0.7744]}, "method": {"name": "DD-RSH-CAM supercell at one k-point, with the atoms held where r²SCAN left them after a search in PBEsol, and corrected for its size", "program": "VASP 6.6.1, with our DFT code for the band gap and the permittivities, and pydefect 0.10.1 for the correction", "known_error": "Seven anion vacancies' levels were 0.2 eV from measured ones on average."}, "notes": ["In our tests on nine oxides of Zn, Cd or main-group metals, DD-RSH-CAM's gap was always wider than the measured one, by 0.7 eV on average. So this gap may be too wide, and levels may lie nearer one edge or both than is given.", "The remaining notes are on the crystal's structure and ground state.", "The measured crystal that matches it was made under high pressure, and may be only metastable at normal pressure.", "The gap in r²SCAN is typically 20 to 30% too narrow, by our tests."], "caution": "Some of these results are doubtful; see the notes after them.", "values": {"host_band_gap_eV": 5.89, "stable_charges": [2, 0], "further_charges_may_be_stable": true, "transition_levels": [{"charges": "+2/0", "above_valence_band_eV": 3.12, "below_conduction_band_eV": 2.78}]}, "structure": {"cell": {"a": 10.872, "b": 4.451, "c": 4.237}, "sites": [["Sn", "2a", 0, 0.1705, 0], ["B", "4b", 0.1227, 0.6721, 0.445], ["B", "4b", 0.2489, 0.8238, 0.9143], ["O", "2a", 0, 0.768, 0.3361], ["O", "4b", 0.1382, 0.7273, 0.7744], ["O", "4b", 0.143, 0.3591, 0.3645], ["O", "4b", 0.2189, 0.8713, 0.2684]], "relaxed_in": "r²SCAN", "starting_structure": "a measured one from the Crystallography Open Database"}, "ground_state": {"method": "r²SCAN", "program": "our DFT code", "energy_above_hull_meV_per_atom": 0, "magnetic_order": "none"}, "notes_on_the_results": {"notes": ["Charges from +2 to 0 were calculated, in a supercell of 120 atoms whose images lie 9.6 Å apart. There, at one mean-value k-point, away from Γ, VASP relaxed nine defect structures with PBEsol, and then, with r²SCAN, the best at each charge that the defect held. A relaxation stops, often at its first step in the second functional, once it is predicted to gain under 4 meV more in the first or 8 meV in the second, and that gain is counted. One that runs out of steps may have up to 50 meV left. The size correction (after Kumagai and Oba) uses a static permittivity of 13 to 27 by axis. Of three sites it is on the one that is lowest at a charge of +2, by 0.00 and 0.28 eV in PBEsol. Its other charges were started only there, and on another site its levels may differ. Of the four sites that O has, only three were calculated.", "VASP then ran DD-RSH-CAM on three of the defect's structures and on the perfect cell, with the atoms held. Those are the states that were stable in r²SCAN or might become so, and the hybrid hasn't tested any other charge. The valence-band top is the perfect cell's highest level, moved by r²SCAN's step from its k-point to the true top, and the gap of 5.9 eV is DD-RSH-CAM's by our DFT code. These values leave out spin–orbit coupling, which narrows the ground state's gap by 0.05 eV. DD-RSH-CAM's share of exact exchange falls from 100% at short range to 27% at long range, which is the inverse of the crystal's electronic permittivity, and is half way between at 0.3 Å.", "As the Fermi level rises through the gap, the defect's charge goes from +2 to 0. (+2/0) lies 3.12 eV above the valence-band top and 2.78 eV below the conduction-band bottom. It takes more than one electron at once (negative U), and there the charge +1 lies 0.59 eV higher. No negative state was found to be stable in the gap.", "Counting from the valence-band top, the study from r²SCAN's energies, in HSE06's gap of 4.8 eV, has (+2/0) at 2.28 eV. That puts (+2/0) 2.51 eV below HSE06's conduction-band bottom.", "At a charge of +2, its 2 nearest B (at first 1.42 Å away) move about 0.4 Å outwards. At a charge of 0, its 2 nearest B (at first 1.42 Å away) move about 0.2 Å inwards.", "No run was made at a negative charge, since the search stops where PBEsol shows no level of the defect's own for more electrons, so such a state isn't ruled out."]}, "run_times": {"this_property": ["Our DFT code, r²SCAN DFPT permittivity and Born charges with their ground state (24 atoms, 60 k-points, further k-points of its own for the field's response): 15 s on 16 vCPUs (AMD EPYC).", "Our DFT code, RPA@r²SCAN dielectric matrix at one q-point with its ground state (24 atoms, 4 k-points, 855 empty bands, 150 eV screening cutoff): 34 s on 16 vCPUs (Intel Xeon).", "Our DFT code, DD-RSH-CAM single point (24 atoms, 36 k-points): 76 s on 16 vCPUs (Intel Xeon).", "Our DFT code, DD-RSH-CAM's screened stand-in single point with band energies (24 atoms, 36 k-points, bands at 1 k-point): 75 s on 16 vCPUs (Intel Xeon).", "Our DFT code, r²SCAN single point (24 atoms, 60 k-points): 15 s on 4 vCPUs (AMD EPYC).", "Our DFT code, HSE06 single point with band energies (24 atoms, 36 k-points, bands at 1 k-point): 51 s on 16 vCPUs (AMD EPYC).", "Our DFT code, r²SCAN single point with band energies (24 atoms, 147 k-points, bands at 4 k-points): 25 s on 4 vCPUs (AMD EPYC).", "Our DFT code, r²SCAN DFPT Γ-point phonons, permittivity and Born charges with their ground state (24 atoms, 60 k-points, further k-points of its own for the field's response): 56 s on 16 vCPUs (AMD EPYC).", "pydefect, finite-size charge corrections, 10 runs: 2 to 4 s each on 4 vCPUs (AMD EPYC), summing to 27 s.", "Its runs, timed or not, include those on the perfect crystal, and the semilocal search for the defect's structures."]}}